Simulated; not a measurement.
{"formula": "La2OSeF2", "space_group": "P6_3/m", "property": "spin–orbit splittings at the band edges", "method": {"name": "r²SCAN with spin–orbit coupling", "program": "dft", "known_error": "In our tests on 11 semiconductors with no atom heavier than tellurium, r²SCAN's split-off energies were typically 5% under the measured ones (in Carrier and Wei, arXiv:cond-mat/0403409), while its gaps are usually too narrow, and its spin splittings have had only one test against measurement (Sakano et al., arXiv:1205.3005)."}, "notes": ["The bands, and so the gap, were made self-consistent with spin–orbit coupling, with no atom moved.", "The crystal has an inversion, which with time reversal keeps every level twofold, so no band's spins are split.", "The remaining notes are on the crystal's structure and ground state.", "The gap in r²SCAN is typically 20 to 30% too narrow, by our tests."], "caution": "Some of these results are doubtful; see the notes after them.", "structure": {"cell": {"a": 14.088, "c": 3.992}, "sites": [["La", "6h", 0.0536, 0.2894, 0.25], ["La", "6h", 0.1195, 0.6035, 0.25], ["O", "6h", 0.4286, 0.0156, 0.25], ["Se", "6h", 0.4852, 0.282, 0.25], ["F", "6h", 0.068, 0.752, 0.25], ["F", "6h", 0.2114, 0.1098, 0.25]], "relaxed_in": "r²SCAN", "starting_structure": "a calculated one from the Open Quantum Materials Database"}, "values": {"r²SCAN_gap_without_the_coupling_eV": 2.98, "r²SCAN_gap_with_the_coupling_eV": 2.88, "valence_top_at": "Γ", "conduction_bottom_at": "Γ", "valence_spin_splitting_meV": 0, "valence_spin_splitting_coefficient_α_eV_Å": 0, "conduction_spin_splitting_meV": 0, "conduction_spin_splitting_coefficient_α_eV_Å": 0}, "ground_state": {"method": "r²SCAN", "program": "dft", "energy_above_hull_meV_per_atom": 0, "magnetic_order": "none"}, "notes_on_the_results": {"notes": ["Without the coupling, the valence edge at Γ has three levels within 66 meV. With it, the second pair of levels there lies 72 meV lower than the first, and the third 266 meV lower. The closest fit to one threefold level has a split-off energy of 224 meV. That doesn't count as a value, since without the coupling another level lies only 204 meV beyond them, and may be among those pairs.", "Without the coupling, the conduction edge isn't a threefold level that lies clear of the other bands, so it gets no split-off energy."]}, "run_times": {"this_property": ["r²SCAN+SOC single point with band energies (36 atoms, 24 k-points, with a search for the band edges over many further k-points): 38 s on 16 vCPUs (AMD EPYC)."]}}